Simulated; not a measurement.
{"formula": "ScTiO", "space_group": "P4/nmm", "property": "magnetic moments under pressure", "method": {"name": "r²SCAN, from cells of slightly less and more volume with the shape and atoms relaxed, at 0 K", "program": "dft", "known_error": "In our tests of r²SCAN on three strongly magnetic metals, the net moment's fall with pressure was within 12% of the measured one in two of them, but three times too small in YFe₂, and in 29 crystals whose d ln m/d ln V was 1 or more, another meta-GGA found no magnetic order in half, and typically differed by a factor of two in the rest."}, "notes": ["The remaining notes are on the crystal's structure and ground state.", "Without a U, r²SCAN can turn an insulating oxide or halide with moments into a metal.", "r²SCAN can give a metal moments that are too large, or that the real one lacks, and can choose the wrong order."], "caution": "The crystal's structure or ground state is in some doubt; see the notes after the results.", "values": {"log_moment_slope_with_log_volume": 2.24, "hydrostatic_bulk_modulus_GPa": 147}, "structure": {"origin_choice": 2, "cell": {"a": 3.191, "c": 7.862}, "sites": [["Sc", "2c", 0.25, 0.25, 0.1511], ["Ti", "2c", 0.25, 0.25, 0.5936], ["O", "2c", 0.25, 0.25, 0.872]], "relaxed_in": "r²SCAN", "starting_structure": "a calculated one from the Alexandria database"}, "ground_state": {"method": "r²SCAN", "program": "dft", "energy_above_hull_meV_per_atom": 29, "magnetic_order": "antiferromagnetic"}, "notes_on_the_results": {"notes": ["With 2% less and more volume (steps of 0.02 in ln V), and the shape and atoms relaxed, in the same magnetic order, the pressure changes by +3.06 and −2.81 GPa, which is a bulk modulus of 147 GPa. Each 1% of volume changes a by 0.35% and c by 0.29%.", "The integral of the spin density's size, which is 0.35 μB per atom, changes by −4.46% when squeezed and by +4.52% when stretched, so d ln m/d ln V is 2.24.", "The remaining notes are on the crystal's structure and ground state.", "In its magnetic order, a distortion strains the crystal by up to 1.0%, which is averaged out in the structure that is given."]}, "run_times": {"this_property": ["r²SCAN relaxation in a fixed cell, 6 runs (12 atoms, 560 k-points, spin-polarised): from 18 s (2 steps) to 32 s (4 steps) on 16 vCPUs (AMD EPYC), summing to 2.6 min."]}}